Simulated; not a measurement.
{"formula": "EuBi(PO4)2", "space_group": "I-4m2", "property": "band gap", "method": {"name": "HSE06, without phonons or spin–orbit coupling", "program": "dft", "known_error": "We have no test on trivalent europium, whose empty 4f level may set the gap, and in our tests on three chalcogenides of divalent europium, whose gaps start from 4f levels, HSE06 was 1 to 1.5 eV narrower than the measured gap."}, "notes": ["The least direct gap is taken within one spin.", "HSE06's band edges were sought on its k-mesh, at points where the ground state's bands lie at or near their edges, and where its own levels pointed to a narrower gap. So a place that symmetry doesn't fix is usually taken from those bands, and is only rough.", "Spin–orbit coupling, which is left out, splits a partly filled f shell, and may change this gap markedly.", "Coordinates of k are in the reciprocal axes of the conventional cell.", "The remaining notes are on the crystal's structure and ground state.", "r²SCAN puts Eu's filled 4f levels too high, which narrows the gap of a compound of divalent Eu or closes it, and its volume can be 5% too small. It also binds trivalent Eu too weakly, by about 0.6 eV for each Eu atom beyond its usual error, in our test against measurement.", "r²SCAN can choose the wrong magnetic order, or give one to a crystal that really has none."], "caution": "The crystal's structure or ground state is in some doubt; see the notes after the results.", "structure": {"cell": {"a": 7.079, "c": 6.159}, "sites": [["Eu", "2a", 0, 0, 0], ["Bi", "2c", 0, 0.5, 0.25], ["P", "2b", 0, 0, 0.5], ["P", "2d", 0, 0.5, 0.75], ["O", "8i", 0.1698, 0, 0.6572], ["O", "8i", 0.3274, 0, 0.0962]], "relaxed_in": "r²SCAN", "starting_structure": "a calculated one, made by putting other elements into a structure from the Materials Project or the Crystallography Open Database and relaxing it with the learned potential PET-OMat"}, "values": {"band_gap_eV": 2.79, "gap_type": "indirect", "valence_top_at": "zone-boundary point k = (0.5, 0.5, 0)", "conduction_bottom_at": "near k = (0.33, 0.33, 0.4)", "least_direct_gap_eV": 2.84, "least_direct_gap_at": "zone-boundary point k = (0.5, 0.5, 0)", "band_gap_with_spin_orbit_eV": null}, "ground_state": {"method": "r²SCAN", "program": "dft", "energy_above_hull_meV_per_atom": 17, "band_gap_eV": 0.36, "band_gap_with_spin_orbit_eV": 0.36, "magnetic_order": "ferromagnetic", "kind_of_order_is_decided_in_this_method": false}, "notes_on_the_results": {"notes": ["Both edges belong to the majority spin.", "HSE06 with spin–orbit coupling isn't set up here for magnets. The change that the coupling makes in r²SCAN would leave a gap of 2.79 eV, but what it does to this partly filled shell there needn't hold in HSE06.", "The remaining notes are on the crystal's structure and ground state.", "Its Eu has a moment of about 6 μB, which marks it as trivalent, or nearly so. The real trivalent ion has no moment in its ground state, since its orbital moment, which is left out here, cancels its spin. r²SCAN also puts its one empty majority-spin 4f level at or just above the Fermi level, which closes any real gap or makes it far too narrow.", "The magnetic order is undecided, since the lowest states are too close to rank with confidence.", "The gap depends on the order: in r²SCAN and on the same k-points, another state, with opposed spins and no net moment, has a gap that is 0.06 eV wider."]}, "run_times": {"this_property": ["HSE06 single point with band energies (12 atoms, 45 k-points, bands at 6 k-points, spin-polarised): 25 s on 16 vCPUs (AMD EPYC)."]}}